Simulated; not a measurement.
{"formula": "Tl2Cr2SiTe6", "space_group": "C2/m", "property": "band gap", "method": {"name": "HSE06, without phonons or spin–orbit coupling", "program": "dft", "known_error": "In our tests HSE06 left no gap in two magnets that are measured to have one of about 1 eV or more."}, "notes": ["The calculation keeps the crystal's symmetry, so it could miss a gap that needs orbitals or charges to order, or atoms to pair.", "The remaining notes are on the crystal's structure and ground state.", "r²SCAN+rVV10 can give a metal moments that are too large, or that the real one lacks, and can choose the wrong order."], "caution": "The crystal's structure or ground state is in some doubt; see the notes after the results.", "structure": {"cell": {"a": 6.901, "b": 11.996, "c": 8.211, "beta": 106.7}, "sites": [["Tl", "4g", 0, 0.1661, 0], ["Cr", "4h", 0, 0.3305, 0.5], ["Si", "2c", 0, 0, 0.5], ["Te", "4i", 0.2684, 0, 0.314], ["Te", "8j", 0.2315, 0.1631, 0.6899]], "relaxed_in": "r²SCAN+rVV10", "starting_structure": "a calculated one from the Alexandria database"}, "values": {"band_gap_eV": 0.0}, "ground_state": {"method": "r²SCAN+rVV10", "program": "dft", "energy_above_hull_meV_per_atom": 56, "band_gap_eV": 0.0, "band_gap_with_spin_orbit_eV": 0.0, "magnetic_order": "antiferromagnetic", "kind_of_order_is_decided_in_this_method": false}, "notes_on_the_results": {"notes": ["The remaining notes are on the crystal's structure and ground state.", "The magnetic order is undecided, since the lowest states are too close to rank with confidence."]}, "run_times": {"this_property": ["HSE06 single point with band energies, 2 runs (22 atoms, 24 k-points, bands at 8 k-points, spin-polarised): 2.2 to 2.7 min each on 32 vCPUs (Intel Xeon).", "PBEsol+U single point, 6 runs (22 atoms, 9 k-points, spin-polarised): 20 to 38 s each on 4 vCPUs (Intel Xeon), summing to 2.7 min.", "PBEsol+U search for the lowest filling of the orbitals (22 atoms, 9 k-points, spin-polarised, light settings): 23 s on 4 vCPUs (Intel Xeon).", "Together these used 2.8 vCPU-hours."]}}